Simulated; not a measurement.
{"formula": "LiMn(PO4)F", "space_group": "P-1", "property": "magnetic ordering temperature, exchange couplings and magnons", "method": {"name": "r²SCAN+U (U = 1.7 eV on Mn) fit to collinear orders' energies, with a classical Monte Carlo", "program": "The DFT code and UppASD 6.0.2", "known_error": "On oxides and fluorides with a U it was mostly too low, and came within a quarter of the measured ordering temperature for 7 of 9 in our first test but only 1 of 11 in a second, where it gave 0.1 to 2 times the measured one, and it was far too high for a ferromagnetic iodide."}, "notes": ["The couplings are from the energies of collinear orders, with the relaxed crystal held. 27 runs were made, in cells of up to 32 atoms. The k-meshes have 30 to 60 points.", "The magnons are from linear spin-wave theory without anisotropy.", "The Curie–Weiss temperature is much rougher than an ordering temperature, and can have the wrong sign where couplings compete.", "A coupling's neighbours are the number of such pairs that an atom of its first site has, on average.", "With the same couplings, quantum spins S would have mean-field and Curie–Weiss temperatures (S + 1)/S times as large as these classical ones.", "With a U the couplings and magnons may still be too strong. Classical spins order too low, which can hide that in the temperature.", "An element's sites are numbered as they come in the structure.", "The remaining notes are on the crystal's structure and ground state.", "In our tests on oxides, the gap in r²SCAN with a U missed measured ones by 0.5 eV on average, and was about as often too wide as too narrow.", "r²SCAN+U can choose the wrong magnetic order, or give one to a crystal that really has none."], "caution": "The crystal's structure or ground state is in some doubt; see the notes after the results.", "values": {"neel_temperature_K": 23, "mean_field_temperature_K": 35, "curie_weiss_temperature_K": 0.11, "model_keeps_the_order": true, "magnon_bandwidth_meV": 7.4, "fastest_magnon_speed_km_per_s": 2.0, "slowest_magnon_speed_km_per_s": 0.6, "mean_spins_with_what_they_induce_μB": {"Mn1": 4.0, "Mn2": 4.0}, "chief_couplings": [{"pair": "Mn1–Mn2", "distance_Å": 3.68, "neighbours": 2, "spins": "opposed", "J_meV": -1.88}, {"pair": "Mn1–Mn2", "distance_Å": 5.15, "neighbours": 2, "spins": "parallel", "J_meV": 0.41}, {"pair": "Mn1–Mn2", "distance_Å": 5.6, "neighbours": 2, "spins": "opposed", "J_meV": -0.6}, {"pair": "Mn1–Mn2", "distance_Å": 5.9, "neighbours": 2, "spins": "parallel", "J_meV": 2.13}, {"pair": "Mn1–Mn1", "distance_Å": 5.15, "neighbours": 2, "spins": "opposed", "J_meV": 0.51}, {"pair": "Mn1–Mn1", "distance_Å": 5.26, "neighbours": 2, "spins": "parallel", "J_meV": -0.06}, {"pair": "Mn1–Mn1", "distance_Å": 6.68, "neighbours": 2, "spins": "opposed", "J_meV": 0.04}, {"pair": "Mn2–Mn2", "distance_Å": 5.15, "neighbours": 2, "spins": "opposed", "J_meV": -0.06}, {"pair": "Mn2–Mn2", "distance_Å": 5.26, "neighbours": 2, "spins": "parallel", "J_meV": -0.55}, {"pair": "Mn2–Mn2", "distance_Å": 7.36, "neighbours": 2, "spins": "parallel", "J_meV": 0.05}]}, "structure": {"cell": {"a": 5.151, "b": 5.255, "c": 7.22, "alpha": 110.08, "beta": 102.8, "gamma": 100.12}, "sites": [["Li", "2i", 0.0831, 0.438, 0.8145], ["Mn", "1a", 0, 0, 0], ["Mn", "1h", 0.5, 0.5, 0.5], ["P", "2i", 0.4493, 0.1259, 0.7649], ["O", "2i", 0.2383, 0.7648, 0.1237], ["O", "2i", 0.2953, 0.1698, 0.9304], ["O", "2i", 0.3475, 0.3156, 0.657], ["O", "2i", 0.363, 0.8179, 0.6141], ["F", "2i", 0.1107, 0.3206, 0.257]], "relaxed_in": "r²SCAN+U (U = 1.7 eV on Mn)", "starting_structure": "a calculated one from the Materials Project"}, "ground_state": {"method": "r²SCAN+U", "program": "dft", "energy_above_hull_meV_per_atom": 6, "magnetic_order": "antiferromagnetic"}, "notes_on_the_results": {"notes": ["They are fitted to E = −Σ J e·e over pairs of unit vectors, so a positive J favours parallel spins. There are 16 couplings, out to 7.4 Å, which take in those of longer bonds. Of the couplings, 6 are too small to tell from none, and taken as none. The fit has no separate term for 2 bonds within that reach, the shortest at 7.14 Å, so their couplings are either missing or taken in by others. The fit misses the energies by 0.02 meV per spin, where those energies span 10 meV per spin.", "All of one atom's couplings add up to: Mn1 +8.80, Mn2 +9.15 meV. In such a sum each counts as positive where it favours this order. In the model, parallel spins lie 4.5 meV per spin above this order, with the structure held.", "In the model this order is stable against every small turn, so no spiral, canting or other order lies lower.", "The remaining notes are on the crystal's structure and ground state.", "Learned potentials relaxed some other structures of this formula and put them higher, and DFT didn't calculate them, so one may still be lower."]}, "run_times": {"this_property": ["r²SCAN+U single point, 27 runs (spin-polarised): from 16 s (32 atoms, 30 k-points) to 39 s (32 atoms, 36 k-points) on 16 vCPUs (Intel Xeon), summing to 11 min.", "UppASD, classical Heisenberg Monte Carlo temperature scan with the model's ground state and spin waves (4 spins and 28 couplings per cell, supercells of some thousands of spins): 26 s on 16 vCPUs (AMD EPYC).", "Together these used 3.1 vCPU-hours."]}}